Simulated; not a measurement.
{"formula": "BaPtAs", "space_group": "P2_13", "property": "phonon-limited electrical resistivity", "method": {"name": "An attempt at harmonic phonons and their coupling to the electrons by linear response in r²SCAN, without spin–orbit coupling, and then at the Boltzmann equation, whose result our own script scales to the converged plasma energy", "program": "dft"}, "notes": ["Spin–orbit coupling is left out, which may matter with Pt.", "The second relaxation and the linear response have no dispersion forces."], "caution": "Some of these results are doubtful; see the notes after them.", "values": {"resistivity_300K_microohm_cm": null}, "structure": {"cell": {"a": 6.728}, "sites": [["Ba", "4a", 0.1132, 0.1132, 0.1132], ["Pt", "4a", 0.4034, 0.4034, 0.4034], ["As", "4a", 0.8287, 0.8287, 0.8287]], "relaxed_in": "r²SCAN+rVV10", "starting_structure": "a calculated one from the Materials Project"}, "ground_state": {"method": "r²SCAN+rVV10", "program": "dft", "energy_above_hull_meV_per_atom": 0, "magnetic_order": "none"}, "notes_on_the_results": {"notes": ["No value is given. It is a semimetal or a poor metal, with a plasma energy of 1.5 eV in r²SCAN, whose few carriers depend too much on the functional and the mesh.", "The run's numbers follow all the same. They may be far off.", "The DFT code relaxed the crystal again in r²SCAN, where its volume is 1.6% larger. Linear response gave its harmonic phonons and their coupling to the electrons, on a mesh that stands for a supercell 12 Å wide. The electrons' smearing of 0.4 eV, with which the phonons were calculated, can hide a weak charge-density wave. For the sums over the Fermi surface, the phonons and their coupling were interpolated onto a much denser mesh.", "By the Boltzmann equation, phonons give a perfect crystal 158 μΩ cm at 300 K.", "Carriers, in r²SCAN: a plasma energy of 1.46 eV, 0.24 states per eV per atom at the Fermi level, and a root mean square speed of 0.30 × 10⁶ m/s. The density of states is averaged over much less than 0.1 eV, and a mean over that range differs from it.", "Scattering: λ = 0.28, and λ_tr = 0.28 with each collision counted by how much it turns the current. Half of λ_tr comes from phonons under 10.4 meV. The lifetime, by Drude's formula, is 14.6 fs.", "In μΩ cm, the resistivity is 1207 λ_tr over the square of the plasma energy in eV, times 0.98 for how fully 300 K excites the phonons, and times 1.02 for the rest: the current favours the states that scatter least, and the bands change within kT of the Fermi level. With only the temperature and the phonons' excitation changed, as in Ziman's formula, it rises by 0.348% per K at 300 K, and falls to 31.2 μΩ cm at 77 K, where that formula errs high. Half of the resistivity at 77 K comes from phonons under 9.6 meV.", "The mean free path, weighted by the current, is 5.31 nm. A square wire 8 nm wide along an edge of the cubic cell would have 247 μΩ cm, if its walls scatter every electron diffusely. Wires in other directions may differ: in our two tests on cubic metals, they gave up to 7% more in NiAl, and about twice as much in ReO₃.", "By Drude's formula, the resistivity is scaled from the plasma energy on the Fermi surface's mesh to the converged one. The mean free path isn't scaled, and its change with the mesh isn't given. With an eighth of the points on the mesh for the Fermi surface, the resistivity comes out within 1%, and the wire's differs by under 1%. The full mesh's density of states is within 3% of the converged one. The phonons' own mesh wasn't refined. At q = (0.5, 0, 0) and q = (0.5, 0.5, 0.5) in the reciprocal axes of the cell that is given, where a distortion would double the primitive cell, the phonons are merely interpolated, so an instability there could be missed.", "The remaining notes are on the crystal's structure and ground state.", "Only estimates put some other structures of this formula higher, so one may still be lower. They rest partly on a stored DFT result in the DFT code's r²SCAN, shifted by a fit to the scale of the DFT code's r²SCAN+rVV10, and partly on a structure that a learned potential relaxed, and DFT didn't."], "on_the_method": {"known_error": "In our tests it gave 0.35 to 1.6 times the measured resistivities of 37 compounds, and typically 0.85 times. Those runs had passed the checks that this one failed."}}, "run_times": {"this_property": ["r²SCAN single point, 2 runs (12 atoms): 11 s (32 k-points) and 57 s (432 k-points) on 4 vCPUs (Intel Xeon).", "r²SCAN relaxation (12 atoms, 128 k-points, 4 steps): 14 s on 16 vCPUs (Intel Xeon).", "r²SCAN DFPT electron–phonon coupling with its ground state, Boltzmann resistivity and Eliashberg equations (12 atoms, 108 k-points, 4-point q-mesh, 2,048-point fine k- and q-mesh): 67 min on 60 vCPUs (Intel Xeon).", "Together these used 67 vCPU-hours."]}}